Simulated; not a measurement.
{"formula": "CuCd2(PO4)2", "space_group": "P-1", "property": "magnetic ground state among collinear orders", "method": {"name": "r²SCAN+U (U = 3 eV on Cu)", "program": "dft", "known_error": "It can choose the wrong order, or give one to a crystal that really has none, and on three antiferromagnets of divalent Cu in our tests, r²SCAN with a U made the strongest coupling 1.3 to 1.9 times the measured one. Its competing phases and elements may have used one too. Put on one zero, their energies agreed within 0.13 meV per atom in nine of ten, but about one magnetic run in fifty ended in another state."}, "notes": ["The moments are spins alone, and a site's is that within a sphere whose radius is about 0.4 of its atom's shortest bond.", "A label such as O2 counts that element's sites, in the structure's order.", "In our tests on ten oxides and oxychlorides of divalent Cu, the gap in r²SCAN with a U missed measured ones by 0.4 eV on average, and was from 1.0 too narrow to 0.4 too wide."], "caution": "Some of these results are doubtful; see the notes after them.", "values": {"magnetic_order": "antiferromagnetic", "kind_of_order_is_decided_in_this_method": false, "net_moment_μB_per_formula_unit": 0.0, "site_moments_μB": {"Cu": [0.72, -0.72], "O2": [0.05, -0.05], "O3": [0.05, -0.05]}, "list_of_orders": [{"order": "the ground state's order (spins opposed in none of the Cu–Cu pairs at 4.79 Å, all at 5.61 Å and all at 6.75 Å)", "energy_meV_per_magnetic_atom": -0.4}, {"order": "spins opposed in none of the Cu–Cu pairs at 4.79 Å, all at 5.61 Å and none at 6.75 Å", "energy_meV_per_magnetic_atom": -0.4}, {"order": "spins opposed in none of the Cu–Cu pairs at 4.79 Å, none at 5.61 Å and all at 6.75 Å", "energy_meV_per_magnetic_atom": 0.0}, {"order": "parallel spins", "energy_meV_per_magnetic_atom": 0}, {"order": "spins opposed in all of the Cu–Cu pairs at 4.79 Å, all at 5.61 Å and all at 6.75 Å", "energy_meV_per_magnetic_atom": 0.8}]}, "structure": {"cell": {"a": 4.787, "b": 5.613, "c": 6.75, "alpha": 74.46, "beta": 86.45, "gamma": 70.13}, "sites": [["Cu", "1a", 0, 0, 0], ["Cd", "2i", 0.2958, 0.2812, 0.3103], ["P", "2i", 0.3726, 0.3175, 0.7873], ["O", "2i", 0.2043, 0.6033, 0.6769], ["O", "2i", 0.2304, 0.2242, 0.9934], ["O", "2i", 0.309, 0.694, 0.1632], ["O", "2i", 0.3788, 0.1332, 0.6526]], "relaxed_in": "r²SCAN+U (U = 3 eV on Cu)", "starting_structure": "a measured one from the Crystallography Open Database"}, "ground_state": {"method": "r²SCAN+U", "program": "dft", "energy_above_hull_meV_per_atom": 0}, "notes_on_the_results": {"notes": ["By their coarse meshes of k-points, the list's energies can be several meV off.", "The magnetic order is undecided, since the lowest states are too close to rank with confidence. One of them has a net moment of 1.0 μB per formula unit, and the values are for another. Spins are parallel out to 4.79 Å, and opposed in all of the Cu–Cu pairs at 5.61 Å and in all at 6.01 Å. The spins form alternating (011) layers, 4.6 Å apart.", "This is the lowest state found from nine collinear starts. The list's distances and energies, per Cu, are from rougher runs with fewer k-points, on the structure relaxed from parallel spins. With the full k-points, and relaxed only where that promised a gain, this state lies 0.4 meV per Cu below parallel spins. Relaxing this order promised next to no gain, so its structure is the one to which the parallel start relaxed. The gap depends on the order: in r²SCAN+U and on the same k-points, another state, with a net moment of 1.0 μB per formula unit, has a gap that is 0.09 eV narrower. In the rougher runs, an opposed order at −0.4 meV per Cu has a gap in r²SCAN+U that is 0.15 eV wider than parallel spins'. The list leaves out further states, from +0.8 up.", "The electrons with a U may settle in several states, and this is the lowest that a search found in this cell."]}}